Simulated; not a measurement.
{"formula": "Cr3Ni", "space_group": "Cmmm", "property": "magnetic ground state among collinear orders", "method": {"name": "r²SCAN", "program": "dft", "known_error": "On metals of V to Ni other than oxides and halides in our tests, it told rightly whether a magnet has a net moment or is an antiferromagnet in 82 of 96, made strong magnets' net moments 14% too large on average, and gave moments to 13 of 22 that have no magnetic order. Its competing phases and elements may have used any of our builds. Put on one zero, their energies agreed within 0.13 meV per atom in nine of ten, but about one magnetic run in fifty ended in another state."}, "notes": ["The moments are spins alone, and a site's is that within a sphere whose radius is about 0.4 of its atom's shortest bond.", "A label such as Cr1 counts that element's sites, in the structure's order.", "r²SCAN puts the magnetic metals Cr, Fe and Co too low in energy beside many of their compounds, so one that has been made can seem unstable, most of all where that element is among its competing phases.", "Plain r²SCAN's moments in the antiferromagnetic metals that we tested were about right where the measured ones are large, but 1 to 2 μB too high where those are about 2 μB or less. Plain r²SCAN also gives moments, small or large, to many metals that have no magnetic order."], "caution": "Some of these results are doubtful; see the notes after them.", "structure": {"cell": {"a": 3.031, "b": 4.019, "c": 8.089}, "sites": [["Cr", "2a", 0, 0, 0], ["Cr", "4l", 0, 0.5, 0.2593], ["Ni", "2d", 0, 0, 0.5]], "relaxed_in": "r²SCAN", "starting_structure": "a calculated one from the Alexandria database"}, "values": {"magnetic_order": "antiferromagnetic", "kind_of_order_is_decided_in_this_method": true, "net_moment_μB_per_formula_unit": 0.0, "site_moments_μB": {"Cr1": [2.42, -2.42], "Cr2": [2.49, -2.49], "Ni": [0.28, -0.28]}, "list_of_orders": [{"order": "the ground state's order (spins opposed in all of the Cr1–Cr1 pairs at 2.52 Å, all of the Cr2–Cr2 pairs at 2.52 Å, all of the Ni–Ni pairs at 2.52 Å and all of the Cr1–Cr2 pairs at 2.59 Å)", "energy_meV_per_magnetic_atom": -404}, {"order": "spins opposed in all of the Cr1–Cr1 pairs at 2.52 Å, all of the Cr2–Cr2 pairs at 2.52 Å and all of the Cr1–Cr2 pairs at 2.59 Å (no moment on Ni)", "energy_meV_per_magnetic_atom": -362}, {"order": "spins opposed in half of the Cr2–Cr2 pairs at 2.52 Å (1.0 μB on only 2/3 of the Cr and no moment on Ni)", "energy_meV_per_magnetic_atom": -10.6}, {"order": "spins opposed in none of the Cr1–Cr1 pairs at 2.52 Å, none of the Cr2–Cr2 pairs at 2.52 Å, none of the Ni–Ni pairs at 2.52 Å and all of the Cr1–Cr2 pairs at 2.59 Å (0.3 μB on Cr)", "energy_meV_per_magnetic_atom": 0}]}, "ground_state": {"method": "r²SCAN", "program": "dft", "energy_above_hull_meV_per_atom": 68}, "notes_on_the_results": {"notes": ["By their coarse meshes of k-points, the list's energies can be several meV off.", "Spins are opposed in all of the Cr1–Cr1 pairs at 2.52 Å and in all of the Cr2–Cr2 pairs at 2.52 Å. The spins form alternating (100) layers, 1.5 Å apart.", "This is the lowest state found from 26 collinear starts. The list's distances and energies, per Cr, are from rougher runs with fewer k-points, on one structure close to the final one. With the two compared states relaxed and with the full k-points, this state lies 264 meV per Cr below the state without moments."]}}